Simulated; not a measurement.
{"formula": "Sc(IO3)3", "space_group": "R-3", "property": "band gap under pressure", "method": {"name": "r²SCAN+rVV10, from cells of slightly less and more volume with the shape and atoms relaxed, at 0 K", "program": "dft", "known_error": "In our tests of r²SCAN on nine mostly stiff crystals without moments, the gap's dE/d ln V was on average 1.0 eV from the measured one and its dE/dP 7 meV per GPa, though a soft crystal's error per GPa can be many times that."}, "notes": ["Its molecules, chains or layers are only weakly bound to one another, so the modulus, and any slope per GPa, is rough.", "The slopes leave out spin–orbit coupling, which can change them.", "The remaining notes are on the crystal's structure and ground state.", "The gap in r²SCAN+rVV10 is typically 20 to 30% too narrow, by our tests."], "structure": {"cell": {"a": 9.724, "c": 13.904}, "sites": [["Sc", "6c", 0, 0, 0.1752], ["I", "18f", 0.0043, 0.296, 0.5816], ["O", "18f", 0.0247, 0.7558, 0.5456], ["O", "18f", 0.0267, 0.1835, 0.2669], ["O", "18f", 0.0363, 0.195, 0.9073]], "relaxed_in": "r²SCAN+rVV10", "starting_structure": "a measured one from the Crystallography Open Database"}, "values": {"gap_slope_with_pressure_meV_per_GPa": -52.7, "gap_slope_with_log_volume_eV": 2.13, "least_direct_gap_slope_with_log_volume_eV": 1.7, "hydrostatic_bulk_modulus_GPa": 40.4}, "ground_state": {"method": "r²SCAN+rVV10", "program": "dft", "energy_above_hull_meV_per_atom": 0, "band_gap_eV": 4.25, "band_gap_with_spin_orbit_eV": 4.19, "magnetic_order": "none"}, "notes_on_the_results": {"notes": ["With 2% less and more volume (steps of 0.02 in ln V), and the shape and atoms relaxed, the pressure changes by +0.87 and −0.75 GPa, which is a bulk modulus of 40.4 GPa. Each 1% of volume changes a by 0.23% and c by 0.54%.", "The r²SCAN+rVV10 gap changes by −43 meV when squeezed and by +42 meV when stretched, so dE/d ln V is 2.13 eV and dE/dP is −52.7 meV per GPa.", "The least direct gap changes by −36 meV when squeezed and by +32 meV when stretched, so its dE/d ln V is 1.70 eV and its dE/dP is −42.0 meV per GPa."]}, "run_times": {"this_property": ["r²SCAN+rVV10 relaxation in a fixed cell, 5 runs (26 atoms, 108 k-points): from 9 s (1 step) to 24 s (7 steps) on 16 vCPUs (AMD EPYC), summing to 89 s.", "r²SCAN+rVV10 single point with band energies, 3 runs (26 atoms, 32 k-points): from 9 s (bands at 31 k-points) to 9 s (bands at 33 k-points) on 16 vCPUs (AMD EPYC), summing to 27 s.", "Together these used 31 vCPU-minutes."]}}